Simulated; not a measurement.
{"title": "A matched pair for the selective deposition of HfO₂: Hf(NO₃)₄, with AcOH as the inhibitor, on Cu(111) and on SiO₂", "precursor": "Hf(NO₃)₄ [tetrakis(nitrato)hafnium]", "inhibitor": "AcOH [acetic acid]", "co-reactant": "H₂O [water]", "series": ["Selective deposition: each precursor, after AcOH [acetic acid], on two surfaces. The first is bare Cu(111), and the second is amorphous SiO₂ with 4.1 OH per nm²", "Selective deposition: Hf(NO₃)₄ [tetrakis(nitrato)hafnium], after each inhibitor, on two surfaces. The first is bare Cu(111), and the second is amorphous SiO₂ with 4.1 OH per nm²"], "method": "Plane-wave PAW DFT, on periodic slabs. Learned potentials quenched any glass and proposed the poses and paths, and r²SCAN+rVV10 refined the lowest, so it gives the structures, bond lengths and charges. The other functionals' energies are single points on those structures, with hybrids only where the slab has a gap. A lower pose or path may exist, and only a few sorts of first reaction were searched. On a layer those were up to three sorts at what is left of the surface, and one attack on the inhibitor.", "known_errors": "Such calculations failed our test of whether they predict a measured selectivity. A kinetic rule, which we fixed beforehand, turned their energies into a call of growth on one surface, on the other, or with no selectivity. It was right for 22 of 50 published cases (44%), where always saying “no selectivity” is right for 25. Of the 25 selective cases it got 6 and had 3 backwards, and it called 9 of the other 25 selective. Where all the functionals agreed it was right for 19 of 38. On 24 further cases it got 11, as does that same guess. This tests the slabs, the energies and that rule together, and says nothing of any one energy's accuracy. The simpler comparisons of rates that are given here weren't tested themselves, and neither they nor the methods' agreement should be read as a forecast of whether or where a film grows. Each surface is one small, ideal patch, which is taken to stay as it is. A rate is that of the most reactive site that was found, however scarce, so a face with few such sites can seem as reactive as one with many. Steps, grain boundaries, dirt, later reactions, the precursor's decomposition in the gas and the growth of nuclei are left out, so a ratio of first steps' rates isn't a film's selectivity. This method's transition states missed our check against measurements: r²SCAN+rVV10 put 18 of 19, mostly of small molecules on silicon and metals, lower against the gas than experiments do, and was off by 0.38 eV on average (76% of their mean size, or 3.7 decades in a rate at 250 °C), and rev-vdW-DF2 by 0.30 eV (59%). A second check judged r²SCAN+rVV10's mean errors by pass marks that we fixed beforehand. Its measurements are mostly of small molecules, and its desorptions mostly of weakly bound ones, near 200 K. The 55 free-energy barriers to desorption from metals were 22% off, mostly too high, which passes, but is no better than guessing one value for all (rev-vdW-DF2 was 30% off, mostly too low, and misses). Without Au and Ag r²SCAN+rVV10's error is 32%, which would miss. The 31 on bare oxides and graphite were 18% off, which passes (rev-vdW-DF2 was 29% off, and misses). The 20 prefactors of desorption were 1.5 decades off, mostly too high, which only just passes, but is no better than guessing one value for all. The 16 free-energy barriers to a first reaction on metals were 26% off, mostly too low, which misses (rev-vdW-DF2 was 26% off, mostly too low, and misses). The 14 free-energy barriers to a layer's decomposition on metals were 51% off, mostly too high, which misses, and is no better than guessing one value for all (rev-vdW-DF2 was 50% off, and misses). The worst was four times too high, in a perfect layer that left its fragments no free site, and 3 more layers gave no value. The 10 chances that a precursor reacts at a collision were 4.2 decades off, too high in 8, which misses, and is no better than guessing one value for all (rev-vdW-DF2 was 4.0 decades off, too high in 8, and misses). About half of those references are our estimates from the dose that saturates a face, whereas the calculation is for its best site. The 12 chances that H₂ or CH₄ reacts at a collision with a metal were 1.6 decades off, too high in 12, which passes (rev-vdW-DF2 was 1.0 decades off, too high in 10, and passes). The 43 full layers' densities were 27% off, which misses. On metals the outcome was right for 42 of 43 molecules that react on heating, and 18 of 27 that leave whole, which misses. Another 5 of its slowest cases hadn't ended. No rate was checked for a precursor of Mo, Ru or Hf, on a native oxide, or for any precursor on a layer. The SiO₂ slab isn't in its lowest form. The values here count from the slab as it was prepared, unless they say otherwise.", "definitions": "Energies are electronic ones, in eV, with no zero-point term. A binding energy, a top and a reaction energy count from the surface and the molecule apart, and are negative where they lie lower. A reaction's top is its highest saddle, or what stands in for one, and its products may lie higher still. Its barrier is that top above the whole molecule's bound state, as it's given. No barrier was searched between that state and the gas or a path's start, so the desorption barrier is taken as the binding's size. A reaction's values are those of the site where its path was followed, and its product may lie lower at another. A table of the fastest reaction's rates takes each method's own fastest at each temperature. But on a layer each reaction's way in from the gas was followed too, and gives the top where it's the harder step. A layer's loss counts from the intact layer, with any co-reactant apart. It's that of one of the better-held molecules, so a weaker one may go sooner, and the last ones later. A method that has no value for it is given r²SCAN+rVV10's in the fates. Those and the uptakes are a freshly dosed layer's, before any co-reactant. A star marks what is bound to the surface, and ·H a molecule or ligand that has taken up a hydrogen.", "rates": {"about": "Rates are by transition-state theory, from each named method's energies on r²SCAN+rVV10's structures, with a value for each temperature. The spread is the range of the methods' logarithms. rev-vdW-DF2 and optB88-vdW are close kin, so their agreement shows little. Gases are ideal, with their translation, rigid rotation, symmetry number and spin. Calculated vibrations are r²SCAN+rVV10's harmonic ones, of the whole molecule and of the surface's light atoms that it engages. A small imaginary one counts as real, and any under 50 cm⁻¹ is raised to that. Estimated vibrations come from a rule of ours, which turns a gas's rigid motions into soft vibrations and is fitted to calculated ones, so their prefactors are only typical ones. On 919 calculated states, most of them outside that fit, it misses the free energy's thermal part by 12% on average (about 13-fold in a rate at 280 °C), and by far more with bulky ligands, so it's shifted to match a like calculated state where there is one. For a bulky precursor that is bonded or reacting on an insulator's layer, that shift instead comes from fits of ours to how tightly its structure is held, made on about 4,000 calculated states. With each face left out in turn, they miss those states' thermal part by 5% on average (about threefold in a rate at 250 °C). They're less sure in the most crowded states, and at a top that is no saddle. On a conductor's layer the same fits are used, and are less sure, since they were made on insulators. They're corrected there by half of their mean miss on the clean face, for that precursor or else for others. Every site is taken to cover 0.2 nm², to match the calculated one, to ignore its neighbours and to trap each molecule that strikes it while it's empty. Desorption follows from that by detailed balance. “At once” marks a constant over kT/h, about 10¹³ s⁻¹, where this theory fails and no spread is given. A reaction's rate is how fast an unreacted site is converted for good, if that were its only reaction. A product can fall back until its by-product leaves, or until a further step uses it up, which is assumed to take a second. Only the time that a site spends unreacted is counted, so a rate can exceed that step's. A reaction with no barrier, whose product lies below the bound molecule, is taken straight from the gas, with no wait as that molecule, so its rate is an upper limit. A layer's group that leaves as a molecule counts as lost only once it's in the gas. An H atom that splits off an arriving molecule on a metal is assumed not to return. The rate includes the wait for a molecule, so it can't exceed the collisions, and methods that all reach that limit may still differ on the barrier. Tunnelling, other conformers and a weakly bound molecule's free gliding are left out, so the spread isn't the whole error. These are single steps on an ideal face, and not rates of growth.", "celsius": [150, 250, 350], "pressures_Pa": {"precursor": 10, "inhibitor": 100, "co-reactant": 100}}, "surfaces": {"Cu(111)": {"is": "bare Cu(111)", "work_function_eV": {"r²SCAN+rVV10": 4.93}}, "SiO₂": {"is": "amorphous SiO₂ with 4.1 OH per nm²", "note": "This is one patch of 1.5 nm² of one glass, whose sites differ from each other and from other patches'. It has strained small rings, and hollows about 5 Å deep.", "slab's_band_edges_from_the_vacuum_eV": {"r²SCAN+rVV10": {"highest_filled": -8.15, "lowest_empty": -1.93}, "HSE06-D3(BJ)": {"highest_filled": -9.09, "lowest_empty": -1.75}}}}, "precursor_on_the_clean_surfaces": {"Cu(111)": {"cell": "0.88 nm², 64 atoms before the gas, 4×4 k-points and 540 eV", "doubts": ["Some of these results are doubtful; see the notes after them."], "whole_molecule": {"held_by": "5 bonds between its O and the face's Cu", "shortest_distances_Å": {"its O to the face's Cu": 1.96}, "its_most_stretched_bond": "N–O, by 22%", "bader_charge_of_the_bound_molecule_e": -1.46, "binding_energy_eV": {"r²SCAN+rVV10": -1.46, "rev-vdW-DF2": -0.7, "optB88-vdW": -1.02, "spread": "0.76 eV (52%)"}, "vibrations": "calculated", "desorption": {"log10_prefactor_per_second_at_250_C": 18.3, "log10_rate_constant_per_second": {"r²SCAN+rVV10": [1.0, 4.4, 6.6], "rev-vdW-DF2": [10.1, 11.7, 12.8], "optB88-vdW": [6.3, 8.6, 10.2], "spread": [9.1, 7.3, 6.2]}}}, "fastest_reaction_by_r²SCAN+rVV10_at_250_C": {"equation": "Hf(NO₃)₄ → HfN₄O₁₂*, with its ring open", "doubts": ["Some of these results are doubtful; see the notes after them."], "sort": "scission of its N–O bond", "bader_charge_of_the_gas's_atoms_at_its_end_e": -1.49, "reaction_energy_eV": {"r²SCAN+rVV10": -3.5, "rev-vdW-DF2": -2.69, "optB88-vdW": -3.04, "spread": "0.81 eV (23%)"}, "vibrations": "calculated", "notes_on_the_results": {"doubts": ["No barrier was found on the path to its product, so its rate is an upper limit.", "Its reaction energy is that of a lower form of the product, to which no way was calculated."]}}, "log10_rate_of_the_fastest_reaction_per_site_per_second": {"r²SCAN+rVV10": [4.1, 4.0, 4.0], "rev-vdW-DF2": [4.1, 4.0, 4.0], "optB88-vdW": [4.1, 4.0, 4.0], "spread": [0.0, 0.0, 0.0]}, "notes_on_the_results": {"doubts": ["The bound molecule has a bond far longer than in the gas (N–O, by 22%), so it's only loosely called whole."]}}, "SiO₂": {"cell": "1.45 nm², 101 atoms before the gas, 1×1 k-points and 540 eV", "whole_molecule": {"held_by": "1 bond between its Hf and the face's O and 2 hydrogen bonds between its O and the face's H", "shortest_distances_Å": {"its Hf to the face's O": 2.3, "its O to the face's H": 1.88}, "its_most_stretched_bond": "Hf–O, by 8%", "bader_charge_of_the_bound_molecule_e": -0.08, "binding_energy_eV": {"r²SCAN+rVV10": -1.58, "rev-vdW-DF2": -1.32, "optB88-vdW": -1.7, "HSE06-D3(BJ)": -1.44, "ωB97M-V": -1.6, "spread": "0.38 eV (24%)"}, "vibrations": "calculated", "desorption": {"log10_prefactor_per_second_at_250_C": 20.7, "log10_rate_constant_per_second": {"r²SCAN+rVV10": [3.1, 6.4, 8.7], "rev-vdW-DF2": [6.2, 9.0, 10.8], "optB88-vdW": [1.6, 5.3, 7.7], "HSE06-D3(BJ)": [4.7, 7.8, 9.8], "ωB97M-V": [2.8, 6.3, 8.6], "spread": [4.6, 3.7, 3.1]}}}, "fastest_reaction_by_r²SCAN+rVV10_at_250_C": {"equation": "O–H* + Hf(NO₃)₄ → O–Hf(NO₃)₃* + HNO₃", "sort": "exchange of its NO₃ with the face's O–H", "lengths_at_its_top_Å": {"O–H, parting": 0.97, "H–O, forming": 2.13, "Hf–O, forming": 2.3}, "barrier_eV": {"r²SCAN+rVV10": 1.09, "rev-vdW-DF2": 1.07, "optB88-vdW": 1.18, "HSE06-D3(BJ)": 1.09, "ωB97M-V": 1.05, "spread": "0.13 eV (12%)"}, "top_eV": {"r²SCAN+rVV10": -0.49, "rev-vdW-DF2": -0.25, "optB88-vdW": -0.52, "HSE06-D3(BJ)": -0.35, "ωB97M-V": -0.55, "spread": "0.30 eV (61%)"}, "reaction_energy_with_the_by_product_in_the_gas_eV": {"r²SCAN+rVV10": -0.33, "rev-vdW-DF2": -0.19, "optB88-vdW": -0.35, "HSE06-D3(BJ)": -0.32, "ωB97M-V": -0.33, "spread": "0.16 eV (48%)"}, "the_same_with_the_product_settled_to_a_lower_form_which_the_rates_do_not_use_eV": {"r²SCAN+rVV10": -0.5, "rev-vdW-DF2": -0.39, "optB88-vdW": -0.57, "HSE06-D3(BJ)": -0.51, "ωB97M-V": -0.5, "spread": "0.18 eV (36%)"}, "desorption_barrier_of_the_by_product_eV": {"r²SCAN+rVV10": 0.69, "rev-vdW-DF2": 0.54, "optB88-vdW": 0.64, "HSE06-D3(BJ)": 0.54, "ωB97M-V": 0.65, "spread": "0.15 eV (22%)"}, "vibrations": "calculated", "log10_prefactor_per_second_at_250_C": 14.6}, "log10_rate_of_the_fastest_reaction_per_site_per_second": {"r²SCAN+rVV10": [1.3, 1.4, 0.9], "rev-vdW-DF2": [-0.6, -0.9, -1.2], "optB88-vdW": [0.1, 1.6, 1.0], "HSE06-D3(BJ)": [0.6, 0.1, -0.3], "ωB97M-V": [1.8, 2.0, 1.3], "spread": [2.4, 2.9, 2.5]}}}, "inhibitor_on_the_clean_surfaces": {"Cu(111)": {"cell": "0.88 nm², 64 atoms before the gas, 4×4 k-points and 540 eV", "whole_molecule": {"held_by": "1 bond between its O and the face's Cu", "shortest_distances_Å": {"its O to the face's Cu": 2.08}, "bader_charge_of_the_bound_molecule_e": -0.03, "binding_energy_eV": {"r²SCAN+rVV10": -0.67, "rev-vdW-DF2": -0.47, "optB88-vdW": -0.52, "spread": "0.20 eV (30%)"}, "vibrations": "calculated", "desorption": {"log10_prefactor_per_second_at_250_C": 16.1, "log10_rate_constant_per_second": {"r²SCAN+rVV10": [9.0, 10.4, 11.3], "rev-vdW-DF2": [11.4, 12.3, 12.9], "optB88-vdW": [10.8, 11.8, 12.5], "spread": [2.4, 1.9, 1.6]}}}, "fastest_reaction_by_r²SCAN+rVV10_at_250_C": {"equation": "AcOH → OAc* + H*, by O–H scission", "doubts": ["Some of these results are doubtful; see the notes after them."], "sort": "scission of its O–H bond", "lengths_at_its_top_Å": {"O–H, parting": 1.51}, "bader_charge_of_the_gas's_atoms_at_its_end_e": -0.95, "barrier_eV": {"r²SCAN+rVV10": 0.68, "rev-vdW-DF2": 0.71, "optB88-vdW": 0.72, "spread": "0.04 eV (6%)"}, "top_eV": {"r²SCAN+rVV10": 0.01, "rev-vdW-DF2": 0.24, "optB88-vdW": 0.2, "spread": "0.23 eV"}, "reaction_energy_eV": {"r²SCAN+rVV10": -1.16, "rev-vdW-DF2": -0.72, "optB88-vdW": -0.79, "spread": "0.44 eV (38%)"}, "vibrations": "calculated", "log10_prefactor_per_second_at_250_C": 13.1, "notes_on_the_results": {"doubts": ["By r²SCAN+rVV10 at 250 °C its H could return within a second, so its rate holds only if that H is carried off."]}}, "log10_rate_of_the_fastest_reaction_per_site_per_second": {"r²SCAN+rVV10": [3.5, 3.2, 3.1], "rev-vdW-DF2": [0.8, 1.0, 1.2], "optB88-vdW": [1.3, 1.4, 1.6], "spread": [2.7, 2.2, 1.9]}, "other_reactions": [{"equation": "AcOH → C₂H₃O₂* + H*, by C–H scission", "r²SCAN+rVV10": {"reaction_energy_eV": -0.23}}]}, "SiO₂": {"cell": "1.45 nm², 101 atoms before the gas, 1×1 k-points and 540 eV", "whole_molecule": {"held_by": "2 hydrogen bonds between its O and the face's H and 1 hydrogen bond between its H and the face's O", "shortest_distances_Å": {"its O to the face's H": 1.74, "its H to the face's O": 1.82}, "bader_charge_of_the_bound_molecule_e": 0.03, "binding_energy_eV": {"r²SCAN+rVV10": -1.1, "rev-vdW-DF2": -1.05, "optB88-vdW": -1.18, "HSE06-D3(BJ)": -1.12, "ωB97M-V": -1.06, "spread": "0.13 eV (12%)"}, "vibrations": "calculated", "desorption": {"log10_prefactor_per_second_at_250_C": 17.8, "log10_rate_constant_per_second": {"r²SCAN+rVV10": [5.9, 8.2, 9.7], "rev-vdW-DF2": [6.5, 8.7, 10.1], "optB88-vdW": [4.9, 7.4, 9.0], "HSE06-D3(BJ)": [5.7, 8.0, 9.6], "ωB97M-V": [6.4, 8.6, 10.0], "spread": [1.6, 1.3, 1.1]}}}, "fastest_reaction_by_r²SCAN+rVV10_at_250_C": {"equation": "OH* + AcOH → OAc* + H₂O", "sort": "condensation of its O–H with the face's O–H group", "lengths_at_its_top_Å": {"O–H, parting": 1.17, "Si–O, parting": 1.78, "H–O, forming": 1.22, "Si–O, forming": 1.84}, "barrier_eV": {"r²SCAN+rVV10": 1.08, "rev-vdW-DF2": 1.09, "optB88-vdW": 1.15, "HSE06-D3(BJ)": 1.16, "ωB97M-V": 1.15, "spread": "0.08 eV (7%)"}, "top_eV": {"r²SCAN+rVV10": -0.02, "rev-vdW-DF2": 0.04, "optB88-vdW": -0.04, "HSE06-D3(BJ)": 0.04, "ωB97M-V": 0.09, "spread": "0.13 eV"}, "reaction_energy_with_the_by_product_in_the_gas_eV": {"r²SCAN+rVV10": 0.02, "rev-vdW-DF2": 0.08, "optB88-vdW": -0.01, "HSE06-D3(BJ)": 0.03, "ωB97M-V": -0.02, "spread": "0.10 eV"}, "the_same_with_the_product_settled_to_a_lower_form_which_the_rates_do_not_use_eV": {"r²SCAN+rVV10": -0.14, "rev-vdW-DF2": -0.14, "optB88-vdW": -0.2, "HSE06-D3(BJ)": -0.17, "ωB97M-V": -0.16, "spread": "0.06 eV (43%)"}, "desorption_barrier_of_the_by_product_eV": {"r²SCAN+rVV10": 0.55, "rev-vdW-DF2": 0.53, "optB88-vdW": 0.59, "HSE06-D3(BJ)": 0.54, "ωB97M-V": 0.48, "spread": "0.11 eV (20%)"}, "vibrations": "calculated", "log10_prefactor_per_second_at_250_C": 12.2}, "log10_rate_of_the_fastest_reaction_per_site_per_second": {"r²SCAN+rVV10": [-0.1, 0.0, 0.0], "rev-vdW-DF2": [-0.7, -0.6, -0.6], "optB88-vdW": [-0.5, 0.1, 0.1], "HSE06-D3(BJ)": [-0.9, -0.6, -0.6], "ωB97M-V": [-1.3, -1.1, -0.9], "spread": [1.2, 1.2, 1.0]}, "other_reactions": [{"equation": "AcOH → OAc* + H*, by O–H scission, opening one of the face's Si–O bonds", "doubts": ["Its top is the highest structure on the lowest way through all that DFT's search calculated, and may be no true saddle.", "Some of these results are doubtful; see the notes after them."], "r²SCAN+rVV10": {"reaction_energy_eV": -0.92}, "notes_on_the_results": {"doubts": ["At 250 °C its product mostly falls back.", "Its top has no imaginary vibration among the atoms that were moved, so it's very flat, or needs more of the face to move."]}}]}}, "inhibitor_layers": {"Cu(111)": {"form": "a layer of C₂H₃O₂ from AcOH, held by O–Cu bonds (AcOH → C₂H₃O₂* + ½ H₂)", "molecules_in_the_cell": 10, "molecules_per_nm2": 6.7, "height_Å": 4.5, "bonds_to_the_face": {"O–Cu": {"for_each_molecule": 2.2, "mean_Å": 2.01}}, "share_of_the_face_hidden_from_above": 0.97, "widest_opening_from_above_Å": 0.6, "widest_opening_with_one_missing_Å": 2.1, "energy_of_adding_the_first_eV": {"r²SCAN+rVV10": -0.81, "rev-vdW-DF2": -0.52, "optB88-vdW": -0.62, "spread": "0.29 eV (36%)"}, "loss_by_heat": {"equation": "C₂H₃O₂* → C₂H₃O* + O*", "doubts": ["An acid's layer on a metal may also decompose by C–H scission, which wasn't searched, and so may go far sooner than this.", "Some of these results are doubtful; see the notes after them."], "top_eV": {"r²SCAN+rVV10": 2.34, "rev-vdW-DF2": 2.34, "optB88-vdW": 2.38, "spread": "0.04 eV (2%)"}, "reaction_energy_eV": {"r²SCAN+rVV10": 2.23, "rev-vdW-DF2": 2.28, "optB88-vdW": 2.32, "spread": "0.09 eV (4%)"}, "vibrations": "calculated and estimated", "log10_rate_of_crossing_its_top_per_molecule_per_second": {"r²SCAN+rVV10": [-14.0, -8.8, -5.3], "rev-vdW-DF2": [-14.0, -8.8, -5.3], "optB88-vdW": [-14.5, -9.2, -5.6], "spread": [0.5, 0.4, 0.3]}, "notes_on_the_results": {"doubts": ["By r²SCAN+rVV10 at 250 °C its product mostly falls back, so its rate of crossing is an upper limit on its decomposing by this path.", "In C₂H₃O₂* → C₂H₃O* + O* nothing was followed to the gas. Its products lie where the path ended, which may be far above their lowest places. So the molecule may decompose nearly as fast as it crosses that top.", "At the top of C₂H₃O₂* → CH₃* + CO₂ one of the face's Cu atoms is pulled 3.0 Å out of it. The top's energy includes that, so it isn't the reaction's on a flat face."]}}, "loss_by_H₂O": {"equation": "C₂H₃O₂* + H₂O → AcOH + OH*", "doubts": ["Some of these results are doubtful; see the notes after them."], "top_eV": {"r²SCAN+rVV10": -0.05, "rev-vdW-DF2": 0.15, "optB88-vdW": 0.13, "spread": "0.20 eV"}, "reaction_energy_with_the_by_product_in_the_gas_eV": {"r²SCAN+rVV10": 0.68, "rev-vdW-DF2": 0.58, "optB88-vdW": 0.72, "spread": "0.14 eV (21%)"}, "vibrations": "calculated", "log10_rate_per_molecule_per_second": {"r²SCAN+rVV10": [-0.4, 0.9, 1.3], "rev-vdW-DF2": [-1.0, -0.6, -0.3], "optB88-vdW": [-1.1, -0.4, -0.1], "spread": [0.7, 1.5, 1.6]}, "notes_on_the_results": {"doubts": ["This is of H₂O's binding. The face has rearranged under the bound molecule, in that 2 of its Cu–O bonds parted. The binding includes that, and no barrier to it was searched for."]}}}, "SiO₂": {"form": "a layer of C₂H₃O₂ from AcOH, held by O–Si bonds, in place of some of the face's OH (AcOH + OH* → C₂H₃O₂* + H₂O)", "molecules_in_the_cell": 5, "molecules_per_nm2": 3.4, "height_Å": 2.2, "bonds_to_the_face": {"O–Si": {"for_each_molecule": 1.0, "mean_Å": 1.65}}, "hydrogen_bonds": {"the face's O–H to its O": {"for_each_molecule": 0.2, "mean_Å": 1.73}}, "share_of_the_face_hidden_from_above": 0.6, "widest_opening_from_above_Å": 4.5, "widest_opening_with_one_missing_Å": 7.0, "face's_protons_left_in_the_cell": {"O–H": 1}, "energy_of_adding_the_first_eV": {"r²SCAN+rVV10": -0.14, "rev-vdW-DF2": -0.14, "optB88-vdW": -0.2, "HSE06-D3(BJ)": -0.17, "ωB97M-V": -0.16, "spread": "0.06 eV (43%)"}, "loss_by_heat": {"equation": "C₂H₃O₂* + H* → AcOH", "doubts": ["Some of these results are doubtful; see the notes after them."], "top_eV": {"r²SCAN+rVV10": 1.04, "rev-vdW-DF2": 0.92, "optB88-vdW": 0.96, "HSE06-D3(BJ)": 1.13, "ωB97M-V": 1.04, "spread": "0.21 eV (20%)"}, "reaction_energy_with_the_by_product_in_the_gas_eV": {"r²SCAN+rVV10": 1.58, "rev-vdW-DF2": 1.35, "optB88-vdW": 1.54, "HSE06-D3(BJ)": 1.57, "ωB97M-V": 1.6, "spread": "0.25 eV (16%)"}, "vibrations": "calculated", "log10_rate_per_molecule_per_second": {"r²SCAN+rVV10": [0.2, 3.3, 5.2], "rev-vdW-DF2": [2.6, 4.8, 6.3], "optB88-vdW": [0.8, 3.9, 5.8], "HSE06-D3(BJ)": [0.0, 2.8, 4.6], "ωB97M-V": [0.0, 3.3, 5.2], "spread": [2.6, 2.0, 1.7]}, "notes_on_the_results": {"doubts": ["The step C₂H₃O₂* + H* → AcOH uses up a cell's 1 remaining acidic H, so by itself it can take at most 1 of its 5 molecules, and only thins the layer.", "The layer is crowded, in that its weakest molecule gains 0.3 eV less than a lone one in r²SCAN+rVV10. Any one molecule's loss can relieve that, so a fast loss may only thin the layer."]}}, "loss_by_H₂O": {"equation": "C₂H₃O₂* + H₂O → AcOH + OH*", "doubts": ["Some of these results are doubtful; see the notes after them."], "top_eV": {"r²SCAN+rVV10": -0.09, "rev-vdW-DF2": -0.03, "optB88-vdW": -0.02, "HSE06-D3(BJ)": 0.04, "ωB97M-V": 0.1, "spread": "0.19 eV"}, "reaction_energy_with_the_by_product_in_the_gas_eV": {"r²SCAN+rVV10": 0.1, "rev-vdW-DF2": 0.1, "optB88-vdW": 0.23, "HSE06-D3(BJ)": 0.15, "ωB97M-V": 0.18, "spread": "0.13 eV (130%)"}, "vibrations": "calculated", "log10_rate_per_molecule_per_second": {"r²SCAN+rVV10": [2.2, 2.0, 1.9], "rev-vdW-DF2": [1.5, 1.4, 1.3], "optB88-vdW": [1.3, 1.3, 1.2], "HSE06-D3(BJ)": [0.7, 0.7, 0.8], "ωB97M-V": [-0.1, 0.1, 0.3], "spread": [2.3, 1.9, 1.6]}, "notes_on_the_results": {"doubts": ["One of its bonds parts where no saddle was located, so its saddle is that of another stage.", "The layer is crowded, in that its weakest molecule gains 0.3 eV less than a lone one in r²SCAN+rVV10. Any one molecule's loss can relieve that, so a fast loss may only thin the layer."]}}}}, "precursor_on_a_full_layer": {"Cu(111)": {"cell": "1.48 nm², with 178 atoms in the slab and its layer, 2×2 k-points and a cutoff of 540 eV", "not_searched": ["The products of an attack at the O that anchors the inhibitor, with a ligand going to the face's Cu didn't keep their bonds as DFT relaxed them."], "whole_molecule": {"held_by": "no bond or hydrogen bond, going by distances", "shortest_distances_Å": {"its O to an inhibitor's H": 2.61}, "height_of_its_Hf_above_the_undisturbed_layer's_highest_heavy_atom_Å": 3.9, "bader_charge_of_the_bound_molecule_e": -0.32, "binding_energy_eV": {"r²SCAN+rVV10": -0.63, "rev-vdW-DF2": -0.58, "optB88-vdW": -0.79, "spread": "0.21 eV (33%)"}, "vibrations": "estimated", "desorption": {"log10_prefactor_per_second_at_250_C": 17.7, "log10_rate_constant_per_second": {"r²SCAN+rVV10": [11.4, 12.6, "at once"], "rev-vdW-DF2": [12.1, "at once", "at once"], "optB88-vdW": [9.6, 11.2, 12.2], "spread": [2.5, null, null]}}}, "fastest_reaction_by_r²SCAN+rVV10_at_250_C": {"equation": "Hf(NO₃)₄ → HfN₄O₁₂*, with its ring open, where the product has changes beyond this equation (1 O parted from the Hf)", "doubts": ["Some of these results are doubtful; see the notes after them."], "sort": "scission of its N–O bond", "lengths_at_its_top_Å": {"N–O, parting": 1.58}, "barrier_eV": {"r²SCAN+rVV10": 0.67, "rev-vdW-DF2": 1.23, "optB88-vdW": 1.04, "spread": "0.56 eV (84%)"}, "top_eV": {"r²SCAN+rVV10": 0.04, "rev-vdW-DF2": 0.65, "optB88-vdW": 0.25, "spread": "0.61 eV"}, "reaction_energy_eV": {"r²SCAN+rVV10": -1.22, "rev-vdW-DF2": -0.65, "optB88-vdW": -1.03, "spread": "0.57 eV (47%)"}, "vibrations": "estimated", "log10_prefactor_per_second_at_250_C": 10.4, "notes_on_the_results": {"doubts": ["Its saddle wasn't followed down to the reactants and the products.", "The search moved inhibitors by up to 2.5 Å across the face, and the energies include that. No barrier to those moves was calculated, so the layer may block more than this shows."]}}, "log10_rate_of_the_fastest_reaction_per_site_per_second": {"r²SCAN+rVV10": [-4.4, -4.3, -5.6], "rev-vdW-DF2": [-11.7, -10.2, -10.2], "optB88-vdW": [-6.9, -6.3, -7.1], "spread": [7.3, 5.9, 4.6]}}, "SiO₂": {"note": "These take the layer as given, though r²SCAN+rVV10 doesn't show it to stay at 150 or 250 or 350 °C.", "cell": "1.45 nm², with 126 atoms in the slab and its layer, 1×1 k-points and a cutoff of 540 eV", "whole_molecule": {"held_by": "bonding of its Hf to an inhibitor's O", "shortest_distances_Å": {"its Hf to an inhibitor's O": 2.16}, "height_of_its_Hf_above_the_undisturbed_layer's_highest_heavy_atom_Å": 0.5, "bader_charge_of_the_bound_molecule_e": -0.12, "binding_energy_eV": {"r²SCAN+rVV10": -1.52, "rev-vdW-DF2": -1.26, "optB88-vdW": -1.59, "HSE06-D3(BJ)": -1.32, "ωB97M-V": -1.55, "spread": "0.33 eV (22%)"}, "vibrations": "estimated", "desorption": {"log10_prefactor_per_second_at_250_C": 18.9, "log10_rate_constant_per_second": {"r²SCAN+rVV10": [2.2, 5.4, 7.6], "rev-vdW-DF2": [5.3, 8.0, 9.7], "optB88-vdW": [1.4, 4.8, 7.1], "HSE06-D3(BJ)": [4.6, 7.4, 9.2], "ωB97M-V": [1.9, 5.2, 7.4], "spread": [3.9, 3.2, 2.6]}}}, "fastest_reaction_by_r²SCAN+rVV10_at_250_C": {"equation": "O–H* + Hf(NO₃)₄ → O–Hf(NO₃)₃* + HNO₃", "sort": "exchange of its NO₃ with the face's O–H", "lengths_at_its_top_Å": {"O–H, parting": 1.16, "H–O, forming": 1.25, "Hf–O, forming": 2.29}, "barrier_eV": {"r²SCAN+rVV10": 1.63, "rev-vdW-DF2": 1.7, "optB88-vdW": 1.68, "HSE06-D3(BJ)": 1.81, "ωB97M-V": 1.66, "spread": "0.18 eV (11%)"}, "top_eV": {"r²SCAN+rVV10": 0.11, "rev-vdW-DF2": 0.44, "optB88-vdW": 0.09, "HSE06-D3(BJ)": 0.49, "ωB97M-V": 0.12, "spread": "0.40 eV (364%)"}, "reaction_energy_with_the_by_product_in_the_gas_eV": {"r²SCAN+rVV10": -0.02, "rev-vdW-DF2": 0.11, "optB88-vdW": -0.17, "HSE06-D3(BJ)": 0.17, "ωB97M-V": -0.07, "spread": "0.34 eV"}, "desorption_barrier_of_the_by_product_eV": "The products lie under 0.1 eV higher apart than where the path ended, which may be a strained state.", "vibrations": "calculated and estimated", "log10_prefactor_per_second_at_250_C": 11.5}, "log10_rate_of_the_fastest_reaction_per_site_per_second": {"r²SCAN+rVV10": [-7.5, -5.1, -4.8], "rev-vdW-DF2": [-9.6, -8.4, -7.5], "optB88-vdW": [-7.9, -4.9, -4.5], "HSE06-D3(BJ)": [-10.3, -8.9, -7.9], "ωB97M-V": [-7.3, -4.8, -4.6], "spread": [3.0, 4.1, 3.4]}, "other_reactions": [{"equation": "[C₂H₃O₂]* + Hf(NO₃)₄ → NO₃* + [C₂H₃O₂]Hf(NO₃)₃, where the inhibitor's group is in square brackets", "doubts": ["Some of these results are doubtful; see the notes after them."], "r²SCAN+rVV10": {"reaction_energy_with_the_by_product_in_the_gas_eV": 0.12}, "notes_on_the_results": {"doubts": ["Its saddle is so flat that the precursor's and the reacting atoms' vibrations show no unstable mode, so it may be only a shoulder.", "The surface without what leaves was built afresh from the undisturbed layer, which gave a lower form than the search's own. No path to that form was searched."]}}]}}, "precursor_on_a_layer_with_one_molecule_missing": {"Cu(111)": {"cell": "1.48 nm², with 171 atoms in the slab and its layer, 2×2 k-points and a cutoff of 540 eV", "whole_molecule": {"held_by": "no bond or hydrogen bond, going by distances", "shortest_distances_Å": {"its O to the face's Cu": 2.72}, "height_of_its_Hf_above_the_undisturbed_layer's_highest_heavy_atom_Å": 2.3, "bader_charge_of_the_bound_molecule_e": -0.3, "binding_energy_eV": {"r²SCAN+rVV10": -0.87, "rev-vdW-DF2": -0.62, "optB88-vdW": -0.95, "spread": "0.33 eV (38%)"}, "vibrations": "estimated", "desorption": {"log10_prefactor_per_second_at_250_C": 17.7, "log10_rate_constant_per_second": {"r²SCAN+rVV10": [8.6, 10.3, 11.5], "rev-vdW-DF2": [11.5, 12.7, "at once"], "optB88-vdW": [7.6, 9.6, 10.9], "spread": [3.9, 3.1, null]}}}, "fastest_reaction_by_r²SCAN+rVV10_at_250_C": {"equation": "Hf(NO₃)₄ → HfN₄O₁₂*, with its ring open, where the product has changes beyond this equation (1 NO₂ parted from the Hf)", "doubts": ["Some of these results are doubtful; see the notes after them."], "sort": "scission of its N–O bond", "lengths_at_its_top_Å": {"N–O, parting": 1.71}, "barrier_eV": {"r²SCAN+rVV10": 0.09, "rev-vdW-DF2": 0.69, "optB88-vdW": 0.56, "spread": "0.60 eV"}, "top_eV": {"r²SCAN+rVV10": -0.78, "rev-vdW-DF2": 0.07, "optB88-vdW": -0.4, "spread": "0.85 eV (109%)"}, "reaction_energy_eV": {"r²SCAN+rVV10": -2.32, "rev-vdW-DF2": -1.23, "optB88-vdW": -1.72, "spread": "1.09 eV (47%)"}, "vibrations": "estimated", "log10_prefactor_per_second_at_250_C": 10.4, "notes_on_the_results": {"doubts": ["The search moved inhibitors by up to 3.9 Å across the face, and the energies include that. No barrier to those moves was calculated, so the layer may block more than this shows."]}}, "log10_rate_of_the_fastest_reaction_per_site_per_second": {"r²SCAN+rVV10": [4.1, 3.6, 1.7], "rev-vdW-DF2": [-4.2, -5.3, -7.0], "optB88-vdW": [0.9, -0.6, -3.1], "spread": [8.3, 8.9, 8.7]}}, "SiO₂": {"note": "These take the layer as given, though r²SCAN+rVV10 doesn't show it to stay at 150 or 250 or 350 °C.", "cell": "1.45 nm², with 121 atoms in the slab and its layer, 1×1 k-points and a cutoff of 540 eV", "whole_molecule": {"held_by": "bonding of its Hf to an inhibitor's O and hydrogen bonding of its O to the face's H", "shortest_distances_Å": {"its O to the face's H": 2.22, "its Hf to an inhibitor's O": 2.19}, "height_of_its_Hf_above_the_undisturbed_layer's_highest_heavy_atom_Å": 0.6, "bader_charge_of_the_bound_molecule_e": -0.12, "binding_energy_eV": {"r²SCAN+rVV10": -1.49, "rev-vdW-DF2": -1.21, "optB88-vdW": -1.5, "HSE06-D3(BJ)": -1.24, "ωB97M-V": -1.5, "spread": "0.29 eV (19%)"}, "vibrations": "estimated", "desorption": {"log10_prefactor_per_second_at_250_C": 19.0, "log10_rate_constant_per_second": {"r²SCAN+rVV10": [2.7, 5.9, 8.0], "rev-vdW-DF2": [6.0, 8.6, 10.2], "optB88-vdW": [2.6, 5.8, 7.9], "HSE06-D3(BJ)": [5.6, 8.2, 9.9], "ωB97M-V": [2.6, 5.8, 7.9], "spread": [3.4, 2.8, 2.3]}}}, "fastest_reaction_by_r²SCAN+rVV10_at_250_C": {"equation": "O–H* + Hf(NO₃)₄ → O–Hf(NO₃)₃* + HNO₃", "sort": "exchange of its NO₃ with the face's O–H", "lengths_at_its_top_Å": {"O–H, parting": 1.21, "H–O, forming": 1.2, "Hf–O, forming": 2.12}, "barrier_eV": {"r²SCAN+rVV10": 0.86, "rev-vdW-DF2": 0.81, "optB88-vdW": 0.71, "HSE06-D3(BJ)": 0.76, "ωB97M-V": 0.91, "spread": "0.20 eV (23%)"}, "top_eV": {"r²SCAN+rVV10": -0.63, "rev-vdW-DF2": -0.4, "optB88-vdW": -0.79, "HSE06-D3(BJ)": -0.48, "ωB97M-V": -0.59, "spread": "0.39 eV (62%)"}, "reaction_energy_with_the_by_product_in_the_gas_eV": {"r²SCAN+rVV10": -0.03, "rev-vdW-DF2": -0.04, "optB88-vdW": -0.29, "HSE06-D3(BJ)": -0.17, "ωB97M-V": -0.06, "spread": "0.26 eV"}, "desorption_barrier_of_the_by_product_eV": {"r²SCAN+rVV10": 0.63, "rev-vdW-DF2": 0.39, "optB88-vdW": 0.54, "HSE06-D3(BJ)": 0.35, "ωB97M-V": 0.61, "spread": "0.28 eV (44%)"}, "vibrations": "calculated and estimated", "log10_prefactor_per_second_at_250_C": 12.3}, "log10_rate_of_the_fastest_reaction_per_site_per_second": {"r²SCAN+rVV10": [2.0, 2.9, 2.2], "rev-vdW-DF2": [1.8, 1.0, 0.4], "optB88-vdW": [4.0, 4.0, 3.4], "HSE06-D3(BJ)": [2.9, 1.8, 1.0], "ωB97M-V": [2.2, 2.7, 1.9], "spread": [2.2, 3.0, 3.0]}, "other_reactions": [{"equation": "[C₂H₃O₂]* + Hf(NO₃)₄ → NO₃* + [C₂H₃O₂]Hf(NO₃)₃, where the inhibitor's group is in square brackets", "r²SCAN+rVV10": {"reaction_energy_with_the_by_product_in_the_gas_eV": 0.08}}]}}, "comparison": {"about": "These are calculated steps on ideal slabs, and no forecast of whether or where a film grows, even where the methods agree. A rule that we built on such steps called 22 of 50 published cases of selective deposition rightly (44%), where always saying “no selectivity” gets 25. What follows comes from the same states as the rates above. The precursor's uptake is how often an empty site gains it for at least a second. Where the bound molecule stays that long, every collision is assumed to count, less any that a calculated saddle before that state turns back. Otherwise it's the collisions times the chance of its likeliest reaction that leaves its central atom there. It has a range where a product can fall back or carry that atom off, or where the whole molecule, if it ignored its neighbours, would fill most sites but leaves within a second, as the further step that uses that state up takes a second or no time. Where r²SCAN+rVV10 has a by-product leave within that second, its calculated exit is the further step, and gives no range. By our own criterion the inhibitor stays where a lone molecule takes the layer's form within 100 s at 100 Pa, and then can't return to the gas within a second. A form that loses an H to a metal, or an acidic one to a bare metallic nitride's N or a metal's adsorbed O (whose hop to the metal is assumed), stays instead unless it's over 0.2 eV uphill in free energy, with that H adsorbed or gone as H₂ at 0.1 Pa, and always where we lack the H's energy. The layer is then taken to be complete, unless heat removes one of its molecules, or takes one over the top of a scission on a metal (other than a β hydrogen's), within a second, which may only thin it, and the precursor then has no rate. Nor has it where a form that wouldn't last crosses such a top, or loses one of two fragments other than H, sooner than it returns to the gas. Otherwise, where no form stays the surface is taken to be clean, though a few molecules may still break there, and where only another form does, whose layer wasn't calculated, the precursor has no rate. A layer is full by our own cut-off on what a further molecule gains, and a missing molecule's site is as it was before the inhibitor came. Further bonds, cross-links and reactions of a molecule's leftover ligands are left out, and only a few sorts of loss were searched. A form that has given off a by-product is assumed not to return, though on a hydroxylated oxide it might, by taking a neighbouring OH's proton.", "the_inhibitor's_fate": {"Cu(111)": {"note": "These leave out a possible way of decomposing, which wasn't searched.", "r²SCAN+rVV10": ["stays", "stays", "stays"], "rev-vdW-DF2": ["stays", "stays", "stays but may not fill its layer"], "optB88-vdW": ["stays", "stays", "stays"]}, "SiO₂": {"r²SCAN+rVV10": ["is thinned by heat", "is thinned by heat", "is thinned by heat"], "rev-vdW-DF2": ["is thinned by heat", "is thinned by heat", "is thinned by heat"], "optB88-vdW": ["is thinned by heat", "is thinned by heat", "is thinned by heat"], "HSE06-D3(BJ)": ["stays", "is thinned by heat", "is thinned by heat"], "ωB97M-V": ["is thinned by heat", "is thinned by heat", "is thinned by heat"]}}, "log10_of_the_precursor's_uptake_on_Cu(111)_over_that_on_SiO₂": {"without the inhibitor": {"r²SCAN+rVV10": ["0.0 to 1.8", 2.6, 3.2], "rev-vdW-DF2": [4.7, 5.0, 5.2], "optB88-vdW": ["0.0 to 1.5", 2.4, 3.0], "spread": [4.7, 2.6, 2.2]}}, "at_250_C": {"the inhibitor": "By r²SCAN+rVV10, on Cu(111) the inhibitor stays, and on SiO₂ it is thinned by heat. On Cu(111) the layer's form lasts only if the H that it loses is carried off. On Cu(111) H₂O removes a better-held molecule of the layer in about 10^-1 s (C₂H₃O₂* + H₂O → AcOH + OH*, +0.7 eV). What that leaves can differ from the calculated gap. On Cu(111) the layer may decompose far sooner than calculated, by a scission that wasn't searched. On SiO₂ heat removes a better-held molecule of the layer in about 10^-3 s (C₂H₃O₂* + H* → AcOH, +1.6 eV), but that uses up the acidic H, and so only thins it. What that leaves can differ from the calculated gap. On SiO₂ H₂O removes a better-held molecule of the layer in very roughly 10^-2 s (C₂H₃O₂* + H₂O → AcOH + OH*, +0.1 eV). What that leaves can differ from the calculated gap.", "without the inhibitor": "By r²SCAN+rVV10, on Cu(111) the precursor is taken up by reacting (Hf(NO₃)₄ → HfN₄O₁₂*, with its ring open), at about 10^4 s⁻¹. On Cu(111) DFT didn't search for a barrier on the way to that path's start, so the rate may be too high. On SiO₂ the precursor is taken up by reacting (O–H* + Hf(NO₃)₄ → O–Hf(NO₃)₃* + HNO₃), at about 10^1 s⁻¹. Its calculated uptake is at least tenfold faster on Cu(111) by all 3 methods. It's over 1 s⁻¹ on both by r²SCAN+rVV10 and optB88-vdW."}}}